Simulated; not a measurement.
{"formula": "Zn2MoO4(TeO3)", "space_group": "P2_1", "property": "surface energy and band edges", "of": {"face": "(0 1 0)", "terminations": ["half a plane of Zn, with O at 0.09 Å beneath it as cut", "half a plane of Zn, with O at 0.17 Å beneath it as cut"]}, "method": {"name": "r²SCAN on a slab", "program": "dft"}, "notes": ["The cut leaves half of one plane on each side, and a face that ends in a whole plane can have very different values.", "The cut breaks 10.8 Zn–O (1.97 to 2.18 Å) bonds per nm², for the two new faces together.", "The slab's two sides differ, so its energy and stress are their means, and any pair of numbers is in the order of the terminations.", "The slab is bare and stoichiometric. A learned potential (PET-OMat) chose its cut.", "The values leave out spin–orbit coupling.", "The remaining notes are on the crystal's structure and ground state.", "In a wide-gap oxide of Ti, V, Nb, Ta, Mo or W, the gap in r²SCAN is typically 0 to 15% below the measured edge of absorption, by our tests."], "caution": "Some of these results are doubtful; see the notes after them.", "values": {"mean_surface_energy_J_per_m2": null, "ionisation_energy_eV": null, "electron_affinity_eV": null}, "structure": {"cell": {"a": 5.163, "b": 8.43, "c": 7.267, "beta": 99.53}, "sites": [["Zn", "2a", 0.0233, 0, 0.2616], ["Zn", "2a", 0.4476, 0.176, 0.9859], ["Mo", "2a", 0.4227, 0.67, 0.4832], ["Te", "2a", 0.0141, 0.8886, 0.8574], ["O", "2a", 0.1882, 0.346, 0.954], ["O", "2a", 0.2057, 0.6972, 0.8689], ["O", "2a", 0.2212, 0.5204, 0.5522], ["O", "2a", 0.2454, 0.8484, 0.4473], ["O", "2a", 0.2522, 0.9891, 0.0487], ["O", "2a", 0.2872, 0.1935, 0.3453], ["O", "2a", 0.4966, 0.1096, 0.7337]], "relaxed_in": "r²SCAN", "starting_structure": "a measured one from the Crystallography Open Database", "slab": {"atoms": 132, "thickness_A": 25.3, "surface_cell": {"a": 7.27, "b": 10.33, "gamma": 80.5}}}, "ground_state": {"method": "r²SCAN", "program": "dft", "energy_above_hull_meV_per_atom": 0, "magnetic_order": "none"}, "notes_on_the_results": {"notes": ["As cut, the slab has an electric field inside, from a polar cut or from charge that passes between its sides, and it wasn't relaxed. Another termination of this face needn't have one. Such a field tilts a slab's levels, and makes its energy depend on its thickness. So its figures are unreliable, and none is given as a value."], "on_the_method": {"known_error": "None applies, since it gives no value."}}, "run_times": {"this_property": ["The learned potential PET-OMat, first guess at the structure, which DFT may not use (22 atoms): 16 s on 4 vCPUs (AMD EPYC).", "The learned potential PET-OMat, screening and relaxations of candidate slabs, 4 runs (at most 128 atoms): from 2.4 min (1 face) to 10 min (13 faces) on 16 vCPUs, summing to 21 min.", "r²SCAN relaxation in a fixed cell, 6 runs (cell with vacuum): from 30 s (44 atoms, 8 k-points, 7 steps) to 1.7 min (110 atoms, 4 k-points, 9 steps) on 16 vCPUs (AMD EPYC), summing to 5.7 min.", "r²SCAN single point, 17 runs: from 10 s (44 atoms, 18 k-points) to 11 min (132 atoms, 48 k-points, cell with vacuum) on 16 vCPUs (AMD EPYC), summing to 26 min.", "r²SCAN single point, 3 runs (22 atoms): from 25 s (63 k-points) to 27 s (40 k-points) on 4 vCPUs (AMD EPYC), summing to 77 s.", "r²SCAN single point with band energies, 3 runs (cell with vacuum): from 74 s (66 atoms, 12 k-points, bands at 29 k-points) to 2.2 min (110 atoms, 9 k-points, bands at 14 k-points) on 16 vCPUs (AMD EPYC), summing to 5.5 min.", "r²SCAN single point with band energies, 2 runs (22 atoms, bands at 1 k-point): 15 s (20 k-points) and 16 s (24 k-points) on 4 vCPUs (AMD EPYC).", "HSE06 single point with band energies (22 atoms, 20 k-points, bands at 1 k-point): 61 s on 16 vCPUs (Intel Xeon).", "HSE06 single point, 3 runs (cell with vacuum): from 70 s (44 atoms, 6 k-points) to 1.9 min (66 atoms, 4 k-points) on 16 vCPUs (AMD EPYC), summing to 4.7 min.", "Together these used 17 vCPU-hours.", "These runs were for 5 cuts of its faces together."]}}